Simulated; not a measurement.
{"formula": "Sb2S3", "space_group": "Pnma", "property": "effective masses", "method": {"name": "r²SCAN+rVV10 without spin–orbit coupling or phonons, as the bare bands' conductivity masses, averaged over each edge's carriers at 300 K", "program": "Our DFT code and BoltzTraP2 26.3.1", "known_error": "In our tests against HSE06 with spin–orbit coupling, r²SCAN's mean masses were 8% off for the electrons of 12 semiconductors and 13% off for the holes of nine, which were mostly too light."}, "notes": ["A carrier's mass is the harmonic mean over directions.", "The distance to the next band is the least at one k-point, among the states within 0.1 eV of the edge.", "Spin–orbit coupling on its heavy atoms can change the masses markedly.", "Coordinates of k are in the reciprocal axes of the conventional cell.", "The remaining notes are on the crystal's structure and ground state.", "The gap in r²SCAN+rVV10 is typically 20 to 30% too narrow, by our tests."], "caution": "The crystal's structure or ground state is in some doubt; see the notes after the results.", "structure": {"cell": {"a": 11.479, "b": 3.842, "c": 11.214}, "sites": [["Sb", "4c", 0.0289, 0.25, 0.1732], ["Sb", "4c", 0.3526, 0.25, 0.965], ["S", "4c", 0.0496, 0.25, 0.6223], ["S", "4c", 0.2046, 0.25, 0.3091], ["S", "4c", 0.376, 0.25, 0.5608]], "relaxed_in": "r²SCAN+rVV10", "starting_structure": "a calculated one from the Materials Project"}, "values": {"electron_mass_mₑ": 0.45, "electron_masses_by_direction_mₑ": {"along b": 0.18, "along c": 1.1, "along a": 6.2}, "electron_density_of_states_mass_mₑ": 1.6, "effective_density_of_conduction_states_at_300_K_per_cm3": 4.9e+19, "conduction_bottom_at": "zone-boundary point k = (0, 0, 0.5)", "distance_to_the_next_conduction_band_eV": 0.0, "hole_mass_mₑ": 1.0, "hole_masses_by_direction_mₑ": {"along b": 0.74, "along c": 1.0, "along a": 1.8}, "hole_density_of_states_mass_mₑ": 1.1, "effective_density_of_valence_states_at_300_K_per_cm3": 3.1e+19, "valence_top_at": "Γ", "distance_to_the_next_valence_band_eV": 0.0}, "ground_state": {"method": "r²SCAN+rVV10", "program": "our DFT code", "energy_above_hull_meV_per_atom": 0, "magnetic_order": "none"}, "notes_on_the_results": {"notes": ["Two bands meet at the conduction bottom.", "The remaining notes are on the crystal's structure and ground state.", "The crystal's relaxation began in space group Pmn2_1 with 20 atoms in the primitive cell, and ended within 0.03 Å of the higher symmetry of space group Pnma.", "Only estimates put some other structures of this formula higher, so one may still be lower. They rest partly on a stored DFT result in ABINIT's r²SCAN, shifted by a fit to the scale of our DFT code's r²SCAN+rVV10, and partly on a structure that a learned potential relaxed, and DFT didn't."]}, "run_times": {"this_property": ["Our DFT code, r²SCAN+rVV10 single point with band energies, 6 runs (20 atoms, 20 k-points): from 20 s (bands at 28 k-points) to 89 s (bands at 320 k-points) on 16 vCPUs, summing to 6.0 min.", "Our DFT code, r²SCAN+rVV10 single point with band energies (20 atoms, 20 k-points, bands at 1 k-point): 14 s on 4 vCPUs (AMD EPYC).", "BoltzTraP2, band interpolation and Boltzmann transport (20 atoms, 9 bands, 651 irreducible k-points): 14 s on 4 vCPUs (AMD EPYC).", "Together these used 99 vCPU-minutes."]}}